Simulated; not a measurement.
{"formula": "RbLiUCl5", "space_group": "C2/c", "property": "electric field gradients and quadrupole couplings", "method": {"name": "r²SCAN+U (U = 1 eV on uranium)", "program": "dft", "known_error": "In our tests on 74 crystals, none a known magnet or with a U, 83 quadrupole couplings lay typically 10% from the measured ones, but small ones can be far off, and in four salts with nearly degenerate d orbitals Fe's Mössbauer splittings were mostly 1.6 to 3 times too large."}, "notes": ["The gradients are for atoms at rest. Vzz is the tensor's principal value of largest size. A coupling is the size of eQVzz/h, for the isotope's tabulated quadrupole moment Q (Stone, IAEA, INDC(NDS)-0833, 2021). A site's number counts its element's sites in the structure's order.", "Spin–orbit coupling is left out, which can move the gradients at and beside U. In our tests it moved some heavy elements' by next to nothing, and Bi's in Bi₂Se₃ by over half.", "The gradients are those of the magnetic state, whose order, uneven filling of the orbitals or slight distortion can give a site a gradient or an asymmetry that the structure's symmetry forbids. Where it makes a site's atoms differ, the largest is given. An NQR line leaves out the hyperfine field of that order, which would split it.", "The remaining notes are on the crystal's structure and ground state.", "The ground state's moments on uranium are the spins alone, without the orbital moments that spin–orbit coupling brings. The real moments on uranium, and their order, may be quite different, or they may vanish.", "In our tests on UO₂, CeO₂ and CeF₃, the gap in r²SCAN+U was about 1 to 3 eV too narrow (against the measured gaps in Chen and Kaltsoyannis, J. Phys. Chem. C 126, 11426, 2022; Lukens et al., Chemical Science, 2023; and Itoh et al., Journal of Luminescence, 2009).", "With spin–orbit coupling a gap in r²SCAN+U is usually too narrow, so it needn't be nearer the real one than the gap without.", "r²SCAN+U can choose the wrong magnetic order, or give one to a crystal that really has none."], "caution": "The crystal's structure or ground state is in some doubt; see the notes after the results.", "values": {"sites": {"Rb": {"Vzz_1e21_V_per_m2": 4.77, "asymmetry": 0.06, "isotope": "87Rb", "quadrupole_coupling_size_MHz": 15.4, "highest_NQR_line_MHz": 7.7}, "Li": {"Vzz_1e21_V_per_m2": 0.027, "asymmetry": 0.66, "isotope": "7Li", "quadrupole_coupling_size_MHz": 0.026, "highest_NQR_line_MHz": 0.014}, "U": {"Vzz_1e21_V_per_m2": null}, "Cl1": {"Vzz_1e21_V_per_m2": 4.43, "asymmetry": 0.67, "Vzz_axis": "along c", "isotope": "35Cl", "quadrupole_coupling_size_MHz": 8.75, "highest_NQR_line_MHz": 4.69}, "Cl2": {"Vzz_1e21_V_per_m2": 3.31, "asymmetry": 0.24, "Vzz_axis": "at 36° to its shortest bond (to Li)", "isotope": "35Cl", "quadrupole_coupling_size_MHz": 6.55, "highest_NQR_line_MHz": 3.31}, "Cl3": {"Vzz_1e21_V_per_m2": 3.83, "asymmetry": 0.17, "Vzz_axis": "at 27° to its shortest bond (to Li)", "isotope": "35Cl", "quadrupole_coupling_size_MHz": 7.57, "highest_NQR_line_MHz": 3.8}}}, "structure": {"cell": {"a": 9, "b": 12.27, "c": 10.2, "beta": 112.59}, "sites": [["Rb", "4e", 0, 0.3529, 0.25], ["Li", "4e", 0, 0.6891, 0.25], ["U", "4a", 0, 0, 0], ["Cl", "4e", 0, 0.089, 0.25], ["Cl", "8f", 0.1128, 0.2017, 0.6183], ["Cl", "8f", 0.1862, 0.4298, 0.9262]], "relaxed_in": "r²SCAN+U (U = 1 eV on uranium)", "starting_structure": "a calculated one from the Alexandria database"}, "ground_state": {"method": "r²SCAN+U", "program": "dft", "energy_above_hull_meV_per_atom": 51, "magnetic_order": "ferromagnetic", "kind_of_order_is_decided_in_this_method": false}, "notes_on_the_results": {"notes": ["In 10²¹ V/m², Vzz comes out as +9.84 (asymmetry 0.29) at U. That isn't given as a value, since the f shell may be partly filled, and this calculation can't be relied on for which of its orbitals are filled.", "By Löwdin's projections, Cl1's p orbital along the axis of Vzz holds 1.74 electrons, and the two across it 1.86 each on average; Cl2's p orbital along the axis of Vzz holds 1.81 electrons, and the two across it 1.90 each on average; Cl3's p orbital along the axis of Vzz holds 1.81 electrons, and the two across it 1.90 each on average. These counts move charge from anions to cations, so they compare only between sites with like neighbours, and to about 0.03 electron. In our tests an imbalance of under 0.2 electron followed the gradient poorly.", "The remaining notes are on the crystal's structure and ground state.", "The magnetic order is undecided, since the lowest states are too close to rank with confidence.", "The electrons with a U may settle in several states, and this is the lowest that a search found in this cell."]}, "run_times": {"this_property": ["r²SCAN+U single point with electric field gradients (16 atoms, 96 k-points, spin-polarised): 50 s on 16 vCPUs (Intel Xeon).", "r²SCAN+U single point (16 atoms, 96 k-points, spin-polarised): 95 s on 16 vCPUs (Intel Xeon).", "Together these used 39 vCPU-minutes."]}}